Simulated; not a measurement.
{"formula": "Nb5RuIr4", "space_group": "P4/mmm", "property": "Mössbauer parameters", "of": {"nucleus": "193Ir"}, "method": {"name": "r²SCAN", "program": "dft", "known_error": "These runs use's own PAW data, which differ from the ground state's."}, "notes": ["Spin–orbit coupling is left out, which can move the gradients at and beside Ir. In our tests it moved some heavy elements' by next to nothing, and Bi's in Bi₂Se₃ by over half."], "caution": "Some of these results are doubtful; see the notes after them.", "values": {"sites": {"Ir1": {"isomer_shift_mm_per_s": 1.1, "quadrupole_splitting_mm_per_s": 0.7, "Vzz_1e21_V_per_m2": 4.57, "asymmetry": 0, "Vzz_axis": "along c"}, "Ir2": {"isomer_shift_mm_per_s": 1.08, "quadrupole_splitting_mm_per_s": 0.98, "Vzz_1e21_V_per_m2": 6.35, "asymmetry": 0, "Vzz_axis": "along c"}}, "mean_isomer_shift_mm_per_s": 1.09}, "structure": {"cell": {"a": 2.88, "c": 19.075}, "sites": [["Nb", "1a", 0, 0, 0], ["Nb", "2g", 0, 0, 0.2013], ["Nb", "2g", 0, 0, 0.4032], ["Ru", "1d", 0.5, 0.5, 0.5], ["Ir", "2h", 0.5, 0.5, 0.1007], ["Ir", "2h", 0.5, 0.5, 0.3028]], "relaxed_in": "r²SCAN", "starting_structure": "a calculated one from the Alexandria database"}, "ground_state": {"method": "r²SCAN", "program": "dft", "energy_above_hull_meV_per_atom": 59, "magnetic_order": "none"}, "notes_on_the_results": {"notes": ["The parameters are for atoms at rest. Velocities are for the γ ray of 73 keV. The splitting has the sign of eQVzz, for the ground level's tabulated quadrupole moment Q of +751 mb (Stone, IAEA, INDC(NDS)-0833, 2021). A site's number counts its element's sites in the structure's order.", "At Ir1, a coarser mesh of k-points changes the quadrupole splitting by 0.04 mm/s.", "By Löwdin's projections in the DFT code, Ir1's d orbitals hold 7.91 electrons, and dxy + dx²−y² − (dxz + dyz)/2 − dz² is −0.01, with z along the axis of Vzz; Ir2's d orbitals hold 7.92 electrons, and dxy + dx²−y² − (dxz + dyz)/2 − dz² is −0.02, with z along the axis of Vzz. These counts move charge from anions to cations, so they compare only between sites with like neighbours, and to about 0.03 electron. A positive imbalance makes Vzz more positive, but uneven p orbitals, which aren't counted, often outweigh it.", "The isomer shift is against Ir metal, from the density at the nucleus by a straight line that is fitted to the measured shifts of 7 sites. So few sites make the known error itself unsure, and five of them are complex ions, which we calculated in salts of our own choice."]}, "run_times": {"this_property": ["r²SCAN single point with electric field gradients (10 atoms, 2,352 k-points): 1.8 min on 4 vCPUs (Intel Xeon).", "r²SCAN single point with electric field gradients on a coarser k-mesh as a check (10 atoms, 1,156 k-points): 81 s on 4 vCPUs (Intel Xeon).", "r²SCAN single point (10 atoms, 576 k-points): 23 s on 4 vCPUs (AMD EPYC).", "Together these used 14 vCPU-minutes."]}}